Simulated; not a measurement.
{"formula": "BiCdS2Cl", "space_group": "Pnma", "property": "refractive index and optical absorption", "method": {"name": "r²SCAN with spin–orbit coupling, by independent particles, with the shift that would give HSE06's gap without the coupling, and without excitons, local fields or phonons", "program": "dft", "known_error": "In our tests it missed 15 measured gaps of compounds of Tl, Pb or Bi by 0.4 eV on average, mostly too low, and eight refractive indices were 4% too high."}, "notes": ["Each transition is smeared by 0.1 eV, which limits how well an onset is placed.", "The remaining notes are on the crystal's structure and ground state.", "Without spin–orbit coupling, the gap in r²SCAN of a compound of Pb, Bi or Po can be far wider than the real one, as it is in PbTe and Bi₂Te₃.", "With spin–orbit coupling a gap in r²SCAN is usually too narrow, so it needn't be nearer the real one than the gap without."], "structure": {"cell": {"a": 9.566, "b": 3.991, "c": 12.67}, "sites": [["Bi", "4c", 0.1952, 0.25, 0.0278], ["Cd", "4c", 0.4984, 0.25, 0.7624], ["S", "4c", 0.2538, 0.25, 0.6685], ["S", "4c", 0.447, 0.25, 0.3886], ["Cl", "4c", 0.0701, 0.25, 0.3923]], "relaxed_in": "r²SCAN", "starting_structure": "a measured one from the Crystallography Open Database"}, "values": {"refractive_index_at_long_wavelengths": 2.77, "electronic_permittivity": 7.65, "refractive_index_at_589_nm": 3.13, "refractive_index_at_589_nm_by_polarisation": {"along a": 2.93, "along b": 3.39, "along c": 3.06}, "birefringence_at_long_wavelengths": 0.27, "birefringence_at_589_nm": 0.464, "abbe_number": null, "onset_of_direct_absorption_at_1_per_μm_eV": 2.41, "onset_above_band_gap_eV": 0.16, "onset_of_direct_absorption_at_10_per_μm_eV": 2.76, "direct_absorption_at_589_nm_per_μm": 0, "efficiency_of_an_ideal_solar_cell_0.5_μm_thick_by_direct_absorption_percent": 13.9}, "ground_state": {"method": "r²SCAN", "program": "dft", "energy_above_hull_meV_per_atom": 0, "magnetic_order": "none"}, "notes_on_the_results": {"notes": ["Every transition is moved up by 0.44 eV, which without the coupling would make the least direct gap 2.78 eV, as in HSE06. The coupling narrows r²SCAN's least direct gap by 0.54 eV, to 1.80 eV, which the shift makes 2.24 eV. It narrows r²SCAN's band gap by 0.54 eV, and the same change turns the 2.78 eV in HSE06 into 2.24 eV.", "The polarisations' onsets lie close together: their spread, from where one reaches 1 per μm to where all do, is 0.05 eV.", "Up to 9 eV, the mean ε₂, smoothed, has peaks of 9.0 at 3.5 eV and 11 at 5.0 eV.", "The mean index rises by 0.4754 from 656 to 486 nm, for an Abbe number of 4.5, which doesn't count, since the crystal absorbs at or near those wavelengths.", "Sunlight (AM1.5G) offers 9.9 mA/cm² above the band gap of 2.24 eV, of which a film 500 nm thick on a mirror, with no reflection at its front, absorbs 7.8. With only the radiative loss of a perfect absorber with that gap, a film's efficiency would be 13.9%.", "Without the coupling, by the same functional and shift, absorption would reach 1 per μm at 3.04 eV, which is 0.26 eV above its band gap of 2.78 eV; the spread between polarisations would be 0.23 eV; the index at 589 nm would be 2.93; the Abbe number would be 8.6; a film's efficiency would be 4.4%."]}, "run_times": {"this_property": ["r²SCAN single point, 2 runs (20 atoms): 12 s (20 k-points) and 31 s (84 k-points) on 4 vCPUs (AMD EPYC).", "HSE06 single point with band energies (20 atoms, 24 k-points, bands at 6 k-points): 37 s on 32 vCPUs (AMD EPYC).", "r²SCAN+SOC single point with band energies (20 atoms, 20 k-points, with a search for the band edges over many further k-points): 27 s on 16 vCPUs (AMD EPYC).", "r²SCAN+SOC single point with independent-particle optics (20 atoms, 32 k-points, 864-point k-mesh for the optics, 178 empty bands): 52 min on 32 vCPUs (AMD EPYC).", "r²SCAN single point with independent-particle optics (20 atoms, 32 k-points, 864-point k-mesh for the optics, 89 empty bands): 3.2 min on 16 vCPUs (AMD EPYC).", "r²SCAN single point with independent-particle optics (20 atoms, 40 k-points, 89 empty bands): 12 min on 4 vCPUs (AMD EPYC).", "Together these used 30 vCPU-hours."]}}